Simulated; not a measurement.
{"formula": "MnZrO3", "space_group": "R3c", "property": "spontaneous polarisation and its reversal", "method": {"name": "r²SCAN+U (U = 1.7 eV on Mn), by the Berry phase along a path from a relaxed non-polar structure, at 0 K", "program": "The DFT code, with our own scripts for that structure, the path, the branch and the barrier", "known_error": "In our tests on 22 ferroelectric phases, the polarisation at 0 K was typically 28% from the one measured at finite temperature and usually too high, by half or more in all five with barriers under 5 meV per atom. At worst it was 6.6 times the measured one in SrBi₂Ta₂O₉ and 3.5 times in Sn₂P₂S₆, or 1.9 and 2.3 times other published values, which we took up only after seeing those misses. No measurement tests the barrier or the field."}, "notes": ["The polarisation is the change from the reference, a non-polar structure halfway to the reversed crystal, on the one branch that the Berry phase follows over 6 points of a path from there to the crystal, which are interpolated and not relaxed. It is the charge that this route carries, and one that moves other atoms, or turns whole molecules, can give another size or the opposite sign.", "The reference was relaxed with its symmetry held, and is given with its own axes, origin and order of sites.", "The shifts of the crystal's sites run from the reference to the crystal, and are measured from the mean of the O atoms.", "The reference is the top of the path. Another route could be easier.", "The ideal field comes from the path's steepest slope of the energy against the polarisation, with the whole crystal turning over at once. Real crystals switch at far lower fields, by moving the walls between domains, if they don't break down first.", "Of six far references that were found, DFT was given only the two that a learned potential, PET-OMat, chose after relaxing each itself. No value here is the potential's.", "References were sought only in the crystal's primitive cell. An antipolar order that needs a larger cell wasn't tried, and could lie far lower, even below the crystal.", "The remaining notes are on the crystal's structure and ground state.", "In our tests on oxides of divalent Mn or Ni, the gap in r²SCAN with a U was mostly too narrow, by up to 1.8 eV.", "r²SCAN+U can choose the wrong magnetic order, or give one to a crystal that really has none."], "caution": "Some of these results are doubtful; see the notes after them.", "structure": {"cell": {"a": 5.41, "c": 14.456}, "sites": [["Mn", "6a", 0, 0, 0], ["Zr", "6a", 0, 0, 0.2165], ["O", "18b", 0.044, 0.3547, 0.2825]], "relaxed_in": "r²SCAN+U (U = 1.7 eV on Mn)", "starting_structure": "a calculated one from the Materials Project"}, "values": {"spontaneous_polarisation_μC_per_cm2": 68.6, "switching_barrier_upper_bound_meV_per_atom": 43.6, "polar_well_depth_upper_bound_meV_per_atom": 43.6, "ideal_switching_field_upper_bound_MV_per_cm": 13.0, "its_components_along_the_axes_μC_per_cm2": {"c": 68.6}, "quanta_between_branches_μC_per_cm2": {"c": 190}, "shifts_along_the_polarisation_Å": {"Mn": 0.73, "Zr": 0.25, "O": 0.0}, "reference_band_gap_eV": 3.46, "reference_energy_above_the_crystal_meV_per_atom": 43.6, "reference_structure": {"space_group": "R-3c", "cell": {"a": 5.48, "c": 14.293}, "sites": [["Mn", "6a", 0, 0, 0.25], ["Zr", "6b", 0, 0, 0], ["O", "18e", 0.3708, 0, 0.25]]}}, "ground_state": {"method": "r²SCAN+U", "program": "dft", "energy_above_hull_meV_per_atom": 28, "magnetic_order": "antiferromagnetic"}, "notes_on_the_results": {"notes": ["The path has a gap at every point that was calculated.", "Another reference, in space group R-3c, lies 313 meV per atom above the crystal. Its unrelaxed path's barrier is 313 meV per atom. By that route the polarisation would be 121 μC/cm² along −c, since other atoms end in other places, and so more or less charge is carried across the crystal.", "The search went on to far references, which take a large shear, or a shift of over 1.2 Å for some atom or 0.56 Å as a root mean square. Their paths' values are printed only for comparison, since a real crystal may well not switch by so long a route.", "A far one, in space group Imma, lies 345 meV per atom above the crystal. Its unrelaxed path's barrier is 345 meV per atom, and it carries 5.4 μC/cm².", "A far one, in space group Imma, lies 114 meV per atom above the crystal. Its unrelaxed path's barrier is 383 meV per atom, and it carries 68.6 μC/cm²."]}, "run_times": {"this_property": ["r²SCAN+U relaxation (10 atoms, 108 k-points, spin-polarised, 6 steps): 20 s on 4 vCPUs (AMD EPYC).", "r²SCAN+U relaxation, 8 runs (10 atoms, spin-polarised): from 6 s (80 k-points, 2 steps) to 21 s (294 k-points, 2 steps) on 16 vCPUs (AMD EPYC), summing to 2.0 min.", "r²SCAN+U single point, 2 runs (10 atoms, 7×7×7 k-mesh, spin-polarised): 17 to 18 s each on 4 vCPUs (AMD EPYC).", "r²SCAN+U single point with band energies, 10 runs (10 atoms, spin-polarised): from 9 s (7×7×7 k-mesh, bands at 25 k-points) to 21 s (294 k-points, bands at 229 k-points) on 16 vCPUs (AMD EPYC), summing to 2.6 min.", "r²SCAN+U single point with band energies, 2 runs (10 atoms, 7×7×7 k-mesh, spin-polarised): 17 s (bands at 3 k-points) and 18 s (bands at 6 k-points) on 4 vCPUs (AMD EPYC).", "r²SCAN+U single point with Berry-phase polarisation, 14 runs (10 atoms, spin-polarised): from 11 s (5×5×5 k-mesh) to 25 s (7×7×7 k-mesh) on 4 vCPUs (AMD EPYC), summing to 4.0 min.", "r²SCAN+U single point with Berry-phase polarisation, 18 runs (10 atoms, spin-polarised): from 15 s (6×6×6 k-mesh) to 28 s (7×7×7 k-mesh) on 16 vCPUs (AMD EPYC), summing to 6.1 min.", "The learned potential PET-OMat, screening of polarisation-switching paths (10 atoms, 6 paths): 14 s on 4 vCPUs (Intel Xeon).", "Together these used 3.3 vCPU-hours."]}}